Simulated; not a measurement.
{"material": "amorphous Hf₀.₇Lu₀.₃O₁.₈₅ on monolayer MoSe₂", "family": "amorphous insulators on monolayer channels", "design": {"channel": "MoSe2", "host": "Hf", "guest": "Lu", "share": 0.3, "nitrogen": 0}, "what": "one periodic stack of amorphous Hf₀.₇Lu₀.₃O₁.₈₅ and monolayer MoSe₂, with two interfaces", "formula": "Hf28Lu12Mo12H8O78Se24", "method": "A stack is periodic, with one perfect trigonal prismatic sheet of 12 formula units between the two faces of a film of the insulator. The film was melted and quenched alone by the learned potential PET-MAD, with every mass set to 25 u, and four hydrogens on each face, which extra anions balance (two H₂O in an oxide). Restraints kept it within 21 Å, the anions apart, and each hydrogen on an anion near its face. That potential, with D3's dispersion, laid the sheet on the film and set the stack's height. Then r²SCAN+rVV10 relaxed its atoms for up to about eight steps at Γ, and r²SCAN at one other k-point lined up the sheet and the film's middle by the potentials at their atoms. The insulator's edges are medians over 6 cells of the glass alone, which PET-MAD quenched and r²SCAN relaxed. They are from PBE0 with 1/ε∞ of exact exchange, in one snapshot of PET-MAD's zero-point and 300 K vibrations. The sheet is cut from the 2H crystal, as r²SCAN+rVV10 relaxes that. Its edges are the free sheet's in HSE06, each moved as spin–orbit coupling moves r²SCAN's. The code is our DFT code, but for the crystal, the spin–orbit shifts and the glass's ε∞, which are VASP's.", "check_against_measurements": {"summary": "This method failed its check, against 20 barriers for holes by photoemission on MoS₂ and WS₂ of one or more layers. A change of insulator was 1.31 eV off (root mean square), where 0.5 was allowed and predicting no change gives 1.28. The values were 1.0 eV off, and the worst, one each of TiO₂ and ZnO, 2.5 eV. Three changes of channel on silica were 0.95 eV off, against 0.57. Six conduction edges by internal photoemission were from 0.4 eV too low to 1.4 eV too high. These figures are from before hydrogen was tethered to the anions in the melt. The channel's gap, which the barrier for electrons subtracts, is unchecked, as are the density, the permittivity and the bonds.", "properties": {}}, "caveats": ["The barriers rest on the dipoles of the film's faces, which the potential and the assumed amount of hydrogen set, and the standard errors leave that out. The potential feels no long-range field, and nothing keeps a film unpolarised. So a stack's barriers are for the film's middle, between faces whose own can differ by 2 eV. An insulator that is grown on a sheet may meet it quite differently, and its screening of the sheet's gap isn't included.", "A stack has a gap if r²SCAN gives it over 0.3 eV at its one k-point. The others are averaged in, and the mean is unsound if they are the majority.", "By our own rule, a cell is partly crystallised if its cations' strongest Bragg peak is over half a perfect crystal's. Glassy ones have 0.15 to 0.4 of it, and some lie between.", "The hybrid's gaps of these glasses can miss those of real films by about 2 eV either way. Silica's is 9.9 eV against a measured 8.9 (Afanas'ev and Stesmans, 2000).", "The quick quench leaves defects in some films, such as molecules of water, or silicon with under four anions."], "this_stack": {"electron_barrier_ev": 2.793, "hole_barrier_ev": 1.509, "r2scan_gap_at_one_k_point_ev": 1.989}, "mean_of_all_stacks": {"electron_barrier_ev": 2.2, "hole_barrier_ev": 2.101, "percent_with_a_gap": 100.0}, "partly_crystallised": false, "strongest_bragg_peak_of_the_cations": 0.29, "closest_pair_across_without_hydrogen": {"atoms": "Se–O", "angstrom": 2.95}, "hydrogens_on_no_anion": 0, "oxygens_with_two_or_more_hydrogens": 1, "quench_ps": 13.8, "structure_from_learned_potential": {"lattice_angstrom": [[11.46, 0.0, 0.0], [-5.73, 9.924, 0.0], [0.0, 0.0, 22.728]], "sites_fractional": [["Mo", 0.2096, 0.6636, 0.0652], ["Se", 0.8779, 0.332, 0.992], ["Se", 0.8779, 0.3312, 0.1369], ["Mo", 0.3803, 0.9988, 0.0642], ["Se", 0.0439, 0.6644, 0.9916], ["Se", 0.0437, 0.6646, 0.1373], ["Mo", 0.211, 0.1653, 0.0646], ["Se", 0.8763, 0.8308, 0.9919], ["Se", 0.878, 0.8339, 0.1366], ["Mo", 0.3778, 0.4982, 0.0658], ["Se", 0.045, 0.1657, 0.9915], ["Se", 0.0446, 0.1654, 0.1375], ["Mo", 0.5453, 0.8317, 0.0662], ["Se", 0.2111, 0.4971, 0.9925], ["Se", 0.2098, 0.4977, 0.1383], ["Mo", 0.5449, 0.3308, 0.0649], ["Se", 0.2113, 0.9981, 0.9917], ["Se", 0.2136, 0.9973, 0.1347], ["Mo", 0.7104, 0.6647, 0.0657], ["Se", 0.3789, 0.3323, 0.993], ["Se", 0.3773, 0.3304, 0.1379], ["Mo", 0.8779, 0.9998, 0.0645], ["Se", 0.5443, 0.6649, 0.993], ["Se", 0.5444, 0.6651, 0.139], ["Mo", 0.7106, 0.1649, 0.0646], ["Se", 0.378, 0.8288, 0.9931], ["Se", 0.3772, 0.8311, 0.1385], ["Mo", 0.8774, 0.4981, 0.0649], ["Se", 0.5453, 0.1656, 0.9911], ["Se", 0.5445, 0.1645, 0.1375], ["Mo", 0.0435, 0.8306, 0.0643], ["Se", 0.7109, 0.4989, 0.9923], ["Se", 0.7104, 0.4973, 0.1377], ["Mo", 0.0443, 0.3311, 0.0649], ["Se", 0.7096, 0.9971, 0.9921], ["Se", 0.7121, 0.9998, 0.1379], ["O", 0.3632, 0.1878, 0.779], ["Hf", 0.7649, 0.8681, 0.512], ["Hf", 0.3777, 0.8397, 0.2892], ["O", 0.9693, 0.9989, 0.5002], ["O", 0.7321, 0.4339, 0.6364], ["O", 0.6162, 0.6681, 0.5367], ["O", 0.2928, 0.3667, 0.8566], ["O", 0.3812, 0.9677, 0.7361], ["O", 0.1442, 0.9415, 0.5678], ["O", 0.8385, 0.6193, 0.7421], ["Hf", 0.5061, 0.8969, 0.4544], ["O", 0.382, 0.751, 0.644], ["Hf", 0.7687, 0.529, 0.2974], ["O", 0.638, 0.4701, 0.4962], ["O", 0.0522, 0.29, 0.5332], ["Hf", 0.0231, 0.7711, 0.7179], ["Hf", 0.9974, 0.924, 0.4172], ["O", 0.5934, 0.5345, 0.2986], ["O", 0.6432, 0.6128, 0.6417], ["Hf", 0.7329, 0.5723, 0.5748], ["Hf", 0.1505, 0.4255, 0.8463], ["Hf", 0.9708, 0.4098, 0.5194], ["O", 0.7347, 0.4293, 0.3807], ["O", 0.4695, 0.5305, 0.3938], ["Lu", 0.1461, 0.7135, 0.4052], ["O", 0.6145, 0.8022, 0.6876], ["O", 0.2532, 0.3678, 0.323], ["Hf", 0.03, 0.8267, 0.2873], ["O", 0.7164, 0.7905, 0.802], ["Lu", 0.8121, 0.6019, 0.4403], ["Hf", 0.699, 0.4149, 0.7392], ["Hf", 0.8194, 0.2219, 0.7754], ["O", 0.1385, 0.8953, 0.3676], ["O", 0.6091, 0.8894, 0.3808], ["O", 0.923, 0.6612, 0.3514], ["O", 0.5796, 0.8639, 0.2697], ["Lu", 0.5669, 0.7099, 0.3307], ["Lu", 0.3436, 0.0839, 0.5313], ["O", 0.2455, 0.3752, 0.4444], ["Hf", 0.3325, 0.1069, 0.6942], ["O", 0.8787, 0.167, 0.3122], ["O", 0.35, 0.5296, 0.5574], ["Lu", 0.2247, 0.3448, 0.6164], ["Hf", 0.2572, 0.511, 0.3826], ["O", 0.1235, 0.6586, 0.7253], ["Hf", 0.8633, 0.1331, 0.6286], ["O", 0.5595, 0.2364, 0.703], ["Hf", 0.2841, 0.6558, 0.524], ["Hf", 0.1312, 0.1972, 0.4848], ["O", 0.674, 0.1687, 0.3794], ["O", 0.8324, 0.3967, 0.2741], ["O", 0.3045, 0.2613, 0.5359], ["O", 0.5887, 0.2298, 0.5337], ["O", 0.2459, 0.8087, 0.5003], ["O", 0.1035, 0.8397, 0.8016], ["O", 0.9607, 0.2857, 0.8365], ["Hf", 0.6279, 0.2221, 0.6189], ["Hf", 0.5194, 0.9086, 0.7073], ["O", 0.8857, 0.1517, 0.7122], ["O", 0.0927, 0.0151, 0.2459], ["Hf", 0.6749, 0.0375, 0.3201], ["Hf", 0.2652, 0.5974, 0.7027], ["O", 0.7955, 0.7827, 0.4349], ["Lu", 0.8859, 0.3415, 0.3595], ["O", 0.6892, 0.2999, 0.8088], ["Lu", 0.3681, 0.3768, 0.7576], ["O", 0.1181, 0.4377, 0.6559], ["O", 0.1396, 0.9624, 0.6835], ["Hf", 0.7064, 0.7035, 0.7269], ["Hf", 0.0601, 0.7431, 0.5461], ["Lu", 0.0697, 0.1467, 0.3131], ["O", 0.1815, 0.603, 0.862], ["O", 0.8399, 0.3325, 0.4555], ["O", 0.2148, 0.0605, 0.4528], ["O", 0.3643, 0.6859, 0.4379], ["O", 0.4786, 0.8029, 0.5356], ["O", 0.8059, 0.9452, 0.5962], ["O", 0.0499, 0.1273, 0.4036], ["O", 0.0467, 0.1353, 0.6219], ["O", 0.4638, 0.0573, 0.4544], ["O", 0.1243, 0.5349, 0.465], ["Lu", 0.4461, 0.4678, 0.4878], ["Lu", 0.9674, 0.4965, 0.6517], ["O", 0.3045, 0.2627, 0.6778], ["O", 0.3837, 0.9556, 0.8641], ["O", 0.3957, 0.7469, 0.7613], ["O", 0.8845, 0.5465, 0.528], ["O", 0.3648, 0.6616, 0.3183], ["O", 0.8749, 0.6802, 0.2435], ["Hf", 0.4269, 0.3645, 0.3401], ["O", 0.2245, 0.4535, 0.7676], ["O", 0.9389, 0.9208, 0.332], ["O", 0.467, 0.2723, 0.4095], ["O", 0.4185, 0.0966, 0.6174], ["O", 0.3872, 0.5272, 0.6714], ["Lu", 0.4975, 0.1179, 0.8036], ["O", 0.1073, 0.5895, 0.5716], ["O", 0.5796, 0.4987, 0.7553], ["O", 0.1973, 0.8101, 0.2665], ["Hf", 0.3272, 0.0546, 0.3865], ["O", 0.9946, 0.6975, 0.634], ["O", 0.2913, 0.1611, 0.3265], ["O", 0.8582, 0.3785, 0.7244], ["O", 0.8768, 0.7665, 0.558], ["Hf", 0.9913, 0.9407, 0.6165], ["O", 0.6943, 0.9819, 0.4842], ["O", 0.0142, 0.758, 0.4588], ["O", 0.3474, 0.8749, 0.374], ["O", 0.8514, 0.2981, 0.5958], ["O", 0.547, 0.2912, 0.2791], ["O", 0.6363, 0.0438, 0.7737], ["O", 0.652, 0.065, 0.6441], ["O", 0.507, 0.0433, 0.2893], ["O", 0.8887, 0.8386, 0.6906], ["Hf", 0.6315, 0.2651, 0.4458], ["Hf", 0.513, 0.6804, 0.6137], ["Lu", 0.256, 0.7772, 0.8112], ["O", 0.0897, 0.5119, 0.3564], ["H", 0.5235, 0.2908, 0.238], ["H", 0.8755, 0.3958, 0.2377], ["H", 0.1806, 0.0556, 0.2282], ["H", 0.5343, 0.1963, 0.2848], ["H", 0.6949, 0.8582, 0.8134], ["H", 0.3179, 0.332, 0.8899], ["H", 0.3953, 0.9492, 0.9057], ["H", 0.1197, 0.9253, 0.8161]]}, "structure_after_r2scan": {"lattice_angstrom": [[11.46, 0.0, 0.0], [-5.73, 9.924, 0.0], [0.0, 0.0, 22.728]], "sites_fractional": [["Mo", 0.2274, 0.6571, 0.0627], ["Se", 0.8961, 0.3257, 0.9891], ["Se", 0.8964, 0.3244, 0.1351], ["Mo", 0.3973, 0.9916, 0.0621], ["Se", 0.0622, 0.6584, 0.9891], ["Se", 0.0618, 0.6576, 0.1363], ["Mo", 0.2292, 0.1579, 0.0625], ["Se", 0.8956, 0.824, 0.9892], ["Se", 0.8957, 0.827, 0.135], ["Mo", 0.3965, 0.4922, 0.0629], ["Se", 0.0633, 0.1585, 0.9887], ["Se", 0.0623, 0.1589, 0.1352], ["Mo", 0.5638, 0.8244, 0.0634], ["Se", 0.2293, 0.4915, 0.9893], ["Se", 0.2286, 0.491, 0.1359], ["Mo", 0.5632, 0.3242, 0.0622], ["Se", 0.2288, 0.991, 0.9894], ["Se", 0.2319, 0.9913, 0.1343], ["Mo", 0.7289, 0.6581, 0.063], ["Se", 0.3964, 0.325, 0.9899], ["Se", 0.3963, 0.3244, 0.1359], ["Mo", 0.8962, 0.9924, 0.0616], ["Se", 0.5631, 0.6582, 0.9897], ["Se", 0.5631, 0.6581, 0.1369], ["Mo", 0.7295, 0.1577, 0.062], ["Se", 0.3964, 0.8223, 0.9906], ["Se", 0.3957, 0.8244, 0.1363], ["Mo", 0.8962, 0.4922, 0.0626], ["Se", 0.5634, 0.1583, 0.9886], ["Se", 0.5635, 0.1577, 0.1353], ["Mo", 0.0621, 0.8241, 0.0628], ["Se", 0.7297, 0.4921, 0.9894], ["Se", 0.7285, 0.4905, 0.1357], ["Mo", 0.063, 0.3249, 0.062], ["Se", 0.7283, 0.9904, 0.9889], ["Se", 0.7308, 0.9925, 0.1358], ["O", 0.3483, 0.1862, 0.7796], ["Hf", 0.7573, 0.8692, 0.5115], ["Hf", 0.3849, 0.8465, 0.2917], ["O", 0.96, 0.0035, 0.4973], ["O", 0.7202, 0.4345, 0.6389], ["O", 0.6092, 0.663, 0.5366], ["O", 0.2808, 0.3637, 0.8551], ["O", 0.3663, 0.9646, 0.736], ["O", 0.1306, 0.9452, 0.5705], ["O", 0.8253, 0.6196, 0.7442], ["Hf", 0.5018, 0.9, 0.4541], ["O", 0.371, 0.7499, 0.6389], ["Hf", 0.7757, 0.5316, 0.2988], ["O", 0.6349, 0.4686, 0.495], ["O", 0.0514, 0.2999, 0.5315], ["Hf", 0.0087, 0.7721, 0.7197], ["Hf", 0.9945, 0.9262, 0.4176], ["O", 0.6019, 0.5398, 0.2993], ["O", 0.6375, 0.6177, 0.643], ["Hf", 0.7272, 0.576, 0.5763], ["Hf", 0.1421, 0.4269, 0.8447], ["Hf", 0.9643, 0.4156, 0.5237], ["O", 0.7365, 0.4332, 0.3815], ["O", 0.4694, 0.535, 0.3931], ["Lu", 0.144, 0.7129, 0.4048], ["O", 0.6016, 0.8025, 0.6879], ["O", 0.2588, 0.371, 0.3205], ["Hf", 0.0352, 0.8288, 0.288], ["O", 0.689, 0.7825, 0.8044], ["Lu", 0.8133, 0.6043, 0.4425], ["Hf", 0.6867, 0.4145, 0.7416], ["Hf", 0.8073, 0.2215, 0.7773], ["O", 0.1388, 0.9005, 0.3679], ["O", 0.5997, 0.8893, 0.3803], ["O", 0.9308, 0.6638, 0.3525], ["O", 0.595, 0.873, 0.2696], ["Lu", 0.5803, 0.7189, 0.3301], ["Lu", 0.3316, 0.0675, 0.5326], ["O", 0.24, 0.3823, 0.4434], ["Hf", 0.318, 0.1053, 0.6949], ["O", 0.8846, 0.1737, 0.3145], ["O", 0.3417, 0.5339, 0.5566], ["Lu", 0.2144, 0.3452, 0.6146], ["Hf", 0.2668, 0.516, 0.3786], ["O", 0.1098, 0.6581, 0.7244], ["Hf", 0.8505, 0.1335, 0.6305], ["O", 0.5477, 0.2347, 0.7057], ["Hf", 0.2792, 0.6676, 0.5293], ["Hf", 0.1277, 0.202, 0.4841], ["O", 0.6748, 0.1727, 0.3807], ["O", 0.8395, 0.3989, 0.2767], ["O", 0.297, 0.2654, 0.5355], ["O", 0.5807, 0.2295, 0.5355], ["O", 0.2568, 0.8346, 0.513], ["O", 0.0922, 0.8401, 0.8033], ["O", 0.9517, 0.2882, 0.8372], ["Hf", 0.6169, 0.2236, 0.6209], ["Hf", 0.5087, 0.9106, 0.7068], ["O", 0.8716, 0.1495, 0.714], ["O", 0.1025, 0.0158, 0.2446], ["Hf", 0.6806, 0.0441, 0.3214], ["Hf", 0.2534, 0.5973, 0.6987], ["O", 0.7906, 0.7814, 0.4337], ["Lu", 0.8854, 0.3429, 0.364], ["O", 0.6761, 0.2981, 0.8112], ["Lu", 0.3549, 0.3766, 0.7562], ["O", 0.1035, 0.4326, 0.6562], ["O", 0.1247, 0.9621, 0.6854], ["Hf", 0.6927, 0.7031, 0.7284], ["Hf", 0.0549, 0.7479, 0.5488], ["Lu", 0.0721, 0.1485, 0.3118], ["O", 0.1742, 0.6037, 0.8627], ["O", 0.8358, 0.3379, 0.4591], ["O", 0.2116, 0.0634, 0.4537], ["O", 0.3442, 0.6877, 0.4389], ["O", 0.4825, 0.8034, 0.5336], ["O", 0.7924, 0.9448, 0.5956], ["O", 0.0548, 0.1306, 0.4015], ["O", 0.0322, 0.1357, 0.6215], ["O", 0.4627, 0.0627, 0.4541], ["O", 0.1047, 0.5639, 0.4741], ["Lu", 0.4405, 0.4684, 0.4887], ["Lu", 0.9552, 0.4994, 0.6547], ["O", 0.292, 0.2615, 0.677], ["O", 0.3729, 0.9505, 0.8632], ["O", 0.3822, 0.7448, 0.7581], ["O", 0.8787, 0.5516, 0.5325], ["O", 0.3751, 0.6683, 0.3167], ["O", 0.8834, 0.6798, 0.2435], ["Hf", 0.4327, 0.3685, 0.3387], ["O", 0.2147, 0.4579, 0.7664], ["O", 0.9387, 0.9215, 0.3308], ["O", 0.4653, 0.2771, 0.409], ["O", 0.4083, 0.0983, 0.6193], ["O", 0.3768, 0.5272, 0.6704], ["Lu", 0.4846, 0.1171, 0.8032], ["O", 0.1057, 0.6007, 0.5802], ["O", 0.5662, 0.4973, 0.7555], ["O", 0.2041, 0.8129, 0.2682], ["Hf", 0.3253, 0.0598, 0.3876], ["O", 0.9739, 0.6991, 0.6354], ["O", 0.2955, 0.1648, 0.3247], ["O", 0.8458, 0.3775, 0.7269], ["O", 0.8677, 0.771, 0.5574], ["Hf", 0.9771, 0.9403, 0.6191], ["O", 0.692, 0.9863, 0.4813], ["O", 0.0164, 0.7652, 0.4607], ["O", 0.3483, 0.8812, 0.3748], ["O", 0.8418, 0.3, 0.5982], ["O", 0.553, 0.2944, 0.278], ["O", 0.6227, 0.0425, 0.7734], ["O", 0.6398, 0.0649, 0.6444], ["O", 0.5149, 0.0491, 0.2874], ["O", 0.8752, 0.8421, 0.6946], ["Hf", 0.6271, 0.2694, 0.4488], ["Hf", 0.5074, 0.6824, 0.6131], ["Lu", 0.2433, 0.7739, 0.8085], ["O", 0.0931, 0.5114, 0.3619], ["H", 0.5297, 0.2957, 0.2371], ["H", 0.8912, 0.4016, 0.2428], ["H", 0.198, 0.0588, 0.2365], ["H", 0.5389, 0.1981, 0.2834], ["H", 0.6574, 0.8413, 0.8175], ["H", 0.299, 0.3137, 0.8839], ["H", 0.3979, 0.9356, 0.9017], ["H", 0.118, 0.9294, 0.8169]]}, "definitions": "The barrier for holes is the channel's valence edge less the insulator's, and that for electrons is the insulator's conduction edge less the channel's. By our own rule, the glass's valence edge passes over one filled level for every 20 anions, which in oxides usually puts it 0.2 to 0.7 eV under the highest, and with nitrogen can put it further. Its conduction edge passes over up to as many empty levels that are spread over fewer than ten atoms.", "run_times": ["r²SCAN and HSE06 on the channel in our DFT code, 2 runs (3 to 12 atoms): 10 to 58 s each on 16 vCPUs (AMD EPYC).", "melt, quench and vibrations of the glass with PET-MAD, 6 runs (97 atoms): 1,562 to 2,015 s each on 4 vCPUs (AMD EPYC).", "r²SCAN relaxation of the glass in our DFT code, 6 runs (97 atoms): 125 to 621 s each on 16 vCPUs (AMD EPYC, Intel Xeon).", "levels of the glass in our DFT code, once with HSE06 and twice with dielectric-dependent PBE0, 6 runs (97 atoms): 399 to 731 s each on 16 vCPUs (AMD EPYC, Intel Xeon).", "melt and quench of the film with PET-MAD, 16 runs (126 atoms): 710 to 1,511 s each on 4 vCPUs (AMD EPYC, Intel Xeon).", "relaxation of the sheet on the film with PET-MAD and D3, 16 runs (162 atoms): 271 to 607 s each on 4 vCPUs (AMD EPYC, Intel Xeon).", "r²SCAN+rVV10 relaxation of the stack in our DFT code, 16 runs (162 atoms): 100 to 324 s each on 16 vCPUs (AMD EPYC, Intel Xeon)."]}